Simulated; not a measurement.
{"formula": "SrAlRuO6", "space_group": "P312", "property": "Bader charges", "method": {"name": "r²SCAN, with Bader's analysis of the density", "program": "our DFT code", "known_error": "In our tests on over 100 crystals, our DFT code's and VASP's mean charges of an element differed by 0.01 e in the median, and by about 0.3 e at most, in perchlorates, where our DFT code's match a calculation with all the electrons."}, "notes": ["A Bader charge is not an oxidation state: in a salt it's usually smaller, and in an alloy it also counts how the atoms share the space.", "Our own script averages the atoms' charges, and gives any maximum of the density on a bond between two like atoms of a non-metal or metalloid to those atoms.", "The remaining notes are on the crystal's structure and ground state.", "r²SCAN can choose the wrong magnetic order, or give one to a crystal that really has none."], "caution": "The crystal's structure or ground state is in some doubt; see the notes after the results.", "structure": {"cell": {"a": 5.021, "c": 5.351}, "sites": [["Sr", "1a", 0, 0, 0], ["Al", "1d", "1/3", "2/3", 0.5], ["Ru", "1f", "2/3", "1/3", 0.5], ["O", "6l", -0.001, 0.3904, 0.6988]], "relaxed_in": "r²SCAN", "starting_structure": "a calculated one from the Alexandria database"}, "values": {"mean_charges_e": {"Sr": 1.72, "Al": 2.59, "Ru": 2.39, "O": -1.11}, "mean_basin_volumes_Å3": {"Sr": 17.6, "Al": 3.1, "Ru": 8.9, "O": 14.5}}, "ground_state": {"method": "r²SCAN", "program": "our DFT code", "energy_above_hull_meV_per_atom": 114, "magnetic_order": "antiferromagnetic"}, "notes_on_the_results": {"notes": ["The remaining notes are on the crystal's structure and ground state.", "Without a U, the gap in r²SCAN of a compound with moments on an open d shell can be several times too narrow.", "The ground state leaves out spin–orbit coupling, which is strong on Ru, and can change or remove the moments, and with them the order and any gap."]}, "run_times": {"this_property": ["Our DFT code, r²SCAN single point with Bader charges (18 atoms, 500 k-points, spin-polarised): 21 s on 16 vCPUs (AMD EPYC)."]}}